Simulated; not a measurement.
{"formula": "AgMg2GaTe4", "space_group": "I-42m", "property": "self-trapping of a carrier as a small polaron", "of": {"carrier": "electron"}, "method": {"name": "r²SCAN+rVV10 supercell at one k-point, searched from several distortions in PBEsol, with the carrier's self-interaction avoided by taking its energy from an orbital of the distorted, neutral cell and its forces from a run with a twentieth of it, and corrected for the cell's size", "program": "VASP 6.6.1, with our DFT code for the permittivities, and pydefect 0.10.1 for the correction", "known_error": "In 34 cases in oxides and halides, of which only three were free holes, it agreed with measurement on whether a carrier traps itself."}, "notes": ["A starting distortion around a single atom was calculated for Ga, and for no other element.", "The values leave out spin–orbit coupling.", "The remaining notes are on the crystal's structure and ground state.", "r²SCAN+rVV10 puts Cu's and Ag's filled d levels too high, so such a compound's gap is typically 0.6 to 1.1 eV too narrow, and can close.", "With spin–orbit coupling a gap in r²SCAN+rVV10 is usually too narrow, so it needn't be nearer the real one than the gap without."], "values": {"trapping_energy_eV": 0.0}, "structure": {"cell": {"a": 6.403, "c": 12.398}, "sites": [["Ag", "2a", 0, 0, 0], ["Mg", "4d", 0, 0.5, 0.25], ["Ga", "2b", 0, 0, 0.5], ["Te", "8i", 0.2383, 0.2383, 0.3792]], "relaxed_in": "r²SCAN+rVV10", "starting_structure": "a calculated one from the Alexandria database"}, "ground_state": {"method": "r²SCAN+rVV10", "program": "our DFT code", "energy_above_hull_meV_per_atom": 15, "magnetic_order": "none"}, "notes_on_the_results": {"notes": ["The supercell has 48 atoms, and its images lie 11.9 Å apart. In that cell, at one mean-value k-point, away from Γ, VASP relaxed one starting distortion with PBEsol, and then with r²SCAN+rVV10 the lowest that stayed localised. In r²SCAN+rVV10, at that k-point, the undistorted cell's lowest empty orbital is 51% on Te, 38% on Ga and 8% on Ag, counting only what lies within spheres about the atoms, which would miss much of it if it is s-like. The electron's level is the energy of the lowest empty orbital of the distorted, neutral cell.", "A localised electron is only metastable, and costs 0.19 eV more than a free one at the conduction-band bottom. So the trapping energy is given as 0. Its level lies 0.16 eV below that edge, and the distortion costs 0.35 eV.", "35% of its orbital is on one Ga, with 44% in all on four Te nearby. The Ga's 4 bonds to Te, of 2.63 Å, lengthen by 0.13 Å.", "These energies already include pydefect's correction for the cell's small size, mostly for the ions' polarisation beyond it. It lowers the electron's energy by 0.05 eV and deepens its level by 0.11 eV, but those parts depend on the supercell, and only the totals belong to the crystal. The correction uses a high-frequency permittivity of 6.6 to 6.8 by axis, and a static permittivity of 8.9."]}, "run_times": {"this_property": ["Our DFT code, r²SCAN single point, 2 runs (8 atoms): 10 s (36 k-points) and 12 s (147 k-points) on 4 vCPUs (AMD EPYC).", "Our DFT code, r²SCAN single point with band energies, 2 runs (8 atoms, 36 k-points): 8 s (bands at 3 k-points) and 14 s (bands at 39 k-points) on 4 vCPUs (AMD EPYC).", "Our DFT code, r²SCAN DFPT Γ-point phonons, permittivity and Born charges with their ground state (8 atoms, 75 k-points, 7×7×7 k-mesh for the density and further k-points of its own for the field's response): 78 s on 16 vCPUs (AMD EPYC).", "pydefect, finite-size charge corrections, 2 runs: 2 to 3 s each on 4 vCPUs (Intel Xeon)."]}}